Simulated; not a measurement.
{"title": "H* + H* → H₂(g), at neighbouring atoms of two dimers in one row (Ge–H and Si–H) on H-covered Ge(001)-2×1", "sort": "recombinative desorption", "process": "epitaxy on Ge from the vapour, or its doping, pretreatment or contamination", "equation": "H* + H* → H₂(g)", "surface": "H-covered Ge(001)-2×1: rows of dimers, eight to a cell. Each dangling bond bears H. The site is neighbouring atoms of two dimers in one row (Ge and Si), which each bear H. In the equation, * marks a group on the surface.", "series": [{"series": "recombinative desorption, as the site's atoms change (reaction: H* + H* → H₂(g); crystal: Ge; face: (001)-2×1; cover of the other sites: H; site: neighbouring atoms of two dimers in one row)", "what_changes": "the site's atoms", "here": "at neighbouring atoms of two dimers in one row (Ge–H and Si–H)"}, {"series": "recombinative desorption, as the site changes (reaction: H* + H* → H₂(g); crystal: Ge; face: (001)-2×1; cover of the other sites: H; site's atoms: Ge and Si)", "what_changes": "the site", "here": "at neighbouring atoms of two dimers in one row (Ge–H and Si–H)"}, {"series": "recombinative desorption, as the cover of the other sites changes (reaction: H* + H* → H₂(g); crystal: Ge; face: (001)-2×1; at neighbouring atoms of two dimers in one row (Ge–H and Si–H))", "what_changes": "the cover of the other sites", "here": "H"}, {"series": "recombinative desorption, as the reaction changes (crystal: Ge; face: (001)-2×1; cover of the other sites: H; site: neighbouring atoms of two dimers in one row; site's atoms: Ge and Si)", "what_changes": "the reaction", "here": "H* + H* → H₂(g), at neighbouring atoms of two dimers in one row (Ge–H and Si–H)"}], "method": {"slab": "The slab has 7 atomic layers, and was built at the bulk's r²SCAN+rVV10 lattice constants. Its lowest two layers are held, as is the underside's ending of H. The top's reconstruction and cover were chosen, and weren't tested against others. For this record DFT relaxed all but the 64 held atoms of the slab's 160 (Ge₁₁₁SiH₄₈), in a periodic cell of 16.00 by 16.00 Å at 90° (2.56 nm²) that is 25 Å high.", "dft": "Plane-wave PAW DFT in our DFT code, with a cutoff of 510 eV (around which the plane waves fade out), the single k-point (0.25, 0.25), Gaussian smearing of 0.02 eV and a dipole correction. Each gas is one molecule in a box, at the same cutoff. Structures were converged on r²SCAN+rVV10's own forces, to 0.03 eV/Å unless a doubt says otherwise, by our optimiser, in which a learned potential only chooses the next point. Each energy is then a single point with a search for lower electronic states, magnetic ones included. The values in HSE06-D3(BJ), rev-vdW-DF2 and RPBE are such single points on r²SCAN+rVV10's structures, and not those methods' own minima or saddles. RPBE has no dispersion term, so can put a state that dispersion binds, as it does a large adsorbed molecule, far too high.", "search": "Paths were searched with the potential PET-MAD (PET-MAD-S 1.6, learned from r²SCAN without spin), with D3(BJ) added. From 1 choice of reacting atoms it relaxed 95 poses with the bonds half made, tried to climb from 1 of them to saddles, and drove the bonds from 10 other starts, and found 11 paths, repeats included. One of the lowest paths was then tried in DFT. Each saddle has a negative curvature in DFT, and was followed down on both sides. A lower path, or another reaction altogether, may exist.", "clusters": "A value “on a cluster” is the slab's in HSE06-D3(BJ), plus the named method's less HSE06-D3(BJ)'s on H16Ge8Si, which is cut from each structure around the reacting atoms, with H on its 12 cut bonds. A gas is its own cluster. Those runs are our DFT code's, all-electron and scalar-relativistic, with the functionals in x2c-TZVPPall with added diffuse functions, and with no counterpoise correction. Whatever the cluster leaves out, such as most of a molecule's binding by dispersion, stays the hybrid's. As a test of the cut, the change from r²SCAN+rVV10 to HSE06-D3(BJ) in the barrier differs by 0.06 eV between cluster and slab, or 3% of that value.", "zero_point_terms": "They are harmonic, from the vibrations of 11 atoms at and around the reacting bonds, with all the others held. Each is for r²SCAN+rVV10's own states, and needn't suit a method whose value is between others."}, "known_errors": ["This sort of step missed our check against measurements. Against 6 measured barriers to the desorption of H₂ from Si, Ge and diamond, and of HCl and HBr from Ge, with zero-point terms added and the lowest of our mechanisms for each, r²SCAN+rVV10 was off by 0.33 eV on average (15% of their mean size), and too high in 4. On the same structures the error was 0.34 eV (15%) in HSE06-D3(BJ), 0.43 eV (19%) in rev-vdW-DF2, 0.49 eV (21%) in RPBE. Of 8 differences over 0.3 eV between those cases, r²SCAN+rVV10 had the right sign in 8, and was off by 0.63 eV (39%) on average. Most of the references rest on desorption peaks with an assumed prefactor, and are uncertain by about 15%. The largest misses, on diamond, are each for one mechanism. ", "In 94 random steps of this kind, a second search with two to four times the tries found a path more than 0.1 eV lower, or one with no barrier, in 6, where barriers averaged 1.0 eV. Six slower ones hadn't ended, and neither search can find a mechanism that wasn't among its routes.", "On our structures, mostly of non-metals, VASP's single points repeated 133 of r²SCAN+rVV10's barriers to 0.008 eV on average (1% of their mean size), and 159 reaction energies to 0.012 eV (1%). A finer k-mesh moved such values by under 0.01 eV on average (under 1%), and by 0.17 eV at most.", "Energies are electronic ones, extrapolated to no smearing, with no zero-point, thermal or entropy terms and no spin–orbit coupling. They hold for this slab and coverage, and the slab's size wasn't varied for this case."], "reacting_bonds": {"site_and_mechanism": "the two groups join and leave", "bonds_to_form": ["H159–H160"], "bonds_to_break": ["Ge11–H159", "Si15–H160"]}, "outcome": "One saddle was found on the path.", "values": [{"quantity": "barrier", "definition": "The energy of the saddle less that of the surface before the step.", "eV": {"r²SCAN+rVV10": 1.99, "HSE06-D3(BJ)": 2.01, "rev-vdW-DF2": 1.64, "RPBE": 1.7, "ωB97M-V on a cluster": 2.51}, "agreement": "The slab's 3 methods with dispersion span 0.37 eV, or 19% of r²SCAN+rVV10's value.", "zero_point_term_to_add_eV": {"r²SCAN+rVV10": -0.06}}, {"quantity": "reverse barrier", "definition": "The energy of the saddle less that of the path's end.", "eV": {"r²SCAN+rVV10": 0.05, "HSE06-D3(BJ)": 0.07, "rev-vdW-DF2": -0.07, "RPBE": 0.01, "ωB97M-V on a cluster": null}, "agreement": "The slab's 3 methods with dispersion disagree on the sign, and span 0.14 eV.", "zero_point_term_to_add_eV": {"r²SCAN+rVV10": 0.04}}, {"quantity": "largest rise", "definition": "Each method's own largest rise from one state to a later one, between the reactants and the products, among the states that it calculated. In r²SCAN+rVV10 it's from the surface before the step to the saddle.", "eV": {"r²SCAN+rVV10": 1.99, "HSE06-D3(BJ)": 2.02, "rev-vdW-DF2": 1.78, "RPBE": 1.7, "ωB97M-V on a cluster": 2.51}, "agreement": "The slab's 3 methods with dispersion span 0.24 eV, or 12% of r²SCAN+rVV10's value.", "zero_point_term_to_add_eV": {"r²SCAN+rVV10": -0.06}}, {"quantity": "reaction energy", "definition": "The energy of the products apart less that of the surface before the step. It's negative where the step releases energy. The surface after is the lowest of 3 relaxed forms.", "eV": {"r²SCAN+rVV10": 1.98, "HSE06-D3(BJ)": 2.02, "rev-vdW-DF2": 1.78, "RPBE": 1.66, "ωB97M-V on a cluster": null}, "agreement": "The slab's 3 methods with dispersion agree on the sign, and span 0.24 eV, or 12% of r²SCAN+rVV10's value. RPBE, without dispersion, has the same sign as r²SCAN+rVV10.", "zero_point_term_to_add_eV": {"r²SCAN+rVV10": -0.14}}, {"quantity": "reaction energy before anything leaves", "definition": "The energy of the path's end less that of the surface before the step.", "eV": {"r²SCAN+rVV10": 1.93, "HSE06-D3(BJ)": 1.94, "rev-vdW-DF2": 1.71, "RPBE": 1.69, "ωB97M-V on a cluster": null}, "agreement": "The slab's 3 methods with dispersion agree on the sign, and span 0.23 eV, or 12% of r²SCAN+rVV10's value. RPBE, without dispersion, has the same sign as r²SCAN+rVV10.", "zero_point_term_to_add_eV": {"r²SCAN+rVV10": -0.1}}, {"quantity": "desorption energy of what leaves", "definition": "The energy of the products apart less that of the path's end. It includes the surface's relaxation afterwards, and no barrier to it was searched for.", "eV": {"r²SCAN+rVV10": 0.05, "HSE06-D3(BJ)": 0.08, "rev-vdW-DF2": 0.08, "RPBE": -0.03, "ωB97M-V on a cluster": null}, "agreement": "The slab's 3 methods with dispersion agree on the sign, and span 0.03 eV.", "zero_point_term_to_add_eV": {"r²SCAN+rVV10": -0.04}}], "rate_constants": {"about": "log₁₀ of rates in s⁻¹ over one saddle at one site, by harmonic transition-state theory. Each takes its method's energies, and r²SCAN+rVV10's quantum vibrations of the atoms that the zero-point terms cover, with those under 50 cm⁻¹ raised to that. The spread is that of the methods with dispersion. It isn't the whole error, since tunnelling, other paths, anharmonic motion and the other atoms' entropy are left out. None is given where a barrier is too low for the theory, or from a molecule that the method binds by under 3kT. They haven't been checked against measurements, and aren't rates of growth or etching.", "tables": [{"of": "From the surface before the step over the saddle.", "rates": [{"celsius": 300, "log10_per_second": {"r²SCAN+rVV10": -3.8, "HSE06-D3(BJ)": -4.1, "rev-vdW-DF2": -0.7, "RPBE": -1.3, "ωB97M-V on a cluster": -8.5}, "spread_in_decades": 7.8}, {"celsius": 400, "log10_per_second": {"r²SCAN+rVV10": -1.3, "HSE06-D3(BJ)": -1.4, "rev-vdW-DF2": 1.4, "RPBE": 0.9, "ωB97M-V on a cluster": -5.2}, "spread_in_decades": 6.6}, {"celsius": 500, "log10_per_second": {"r²SCAN+rVV10": 0.7, "HSE06-D3(BJ)": 0.5, "rev-vdW-DF2": 2.9, "RPBE": 2.6, "ωB97M-V on a cluster": -2.8}, "spread_in_decades": 5.7}]}]}, "notes": ["Where two minima follow each other on the path, the saddle between them wasn't located. They can differ in conformation or in bonding.", "ωB97M-V on a cluster gave no energy for the path's end and the surface after the step. A closed shell or a doublet on the cluster can't stand for the slab's spin."], "states": {"about": "All of these are r²SCAN+rVV10's, unless a key names another method. An atom's number is its place in the cell, and a bonded neighbour is any atom within about 1.3 times the sum of the covalent radii, which at a saddle can be a mere contact. Energies count from the surface before the step, with any arriving gas far away. An imaginary wavenumber is from DFT's curvature along a direction that the optimiser's model gave, so its size is a lower limit. Stiff vibrations are the harmonic ones above 1300 cm⁻¹, of the atoms around the reacting bonds alone. Bader's charges are left out where their basins were doubtful, and on a slab with covalent bonds between like atoms, where their signs can mislead. Löwdin's are on another scale, and are too positive by the electrons that their orbitals miss, as their mean shows. Atoms' moments are Hirshfeld's. A slab's gap and edges are those of the whole thin slab at its k-points, surface states and underside included, so they aren't the material's own. Those points omit Γ, so they can overstate even the slab's gap, and serve only to compare states. Where a molecule has no bound empty level, its LUMO is a state of its box. The dipole is the whole cell's, and is positive where its positive end is on top.", "in_order": [{"state": "the surface before the step", "is": "a minimum", "energy_eV": 0.0, "lengths_Å": {"H159–H160": 3.99, "Ge11–H159": 1.54, "Si15–H160": 1.49}, "stiff_vibrations_per_cm": [2047, 2051, 2055, 2157], "bonded_neighbours_Å": {"Ge11": "H159 1.54, Ge23 2.45, Ge27 2.45, Ge12 2.50", "Si15": "H160 1.49, Ge31 2.40, Ge27 2.40, Ge16 2.45", "H159": "Ge11 1.54", "H160": "Si15 1.49"}, "loewdin_charges_e": {"Ge11": 0.1, "Si15": 0.22, "H159": -0.02, "H160": -0.05, "mean of all atoms": 0.03}, "gap_eV": {"r²SCAN+rVV10": 1.77, "HSE06-D3(BJ)": 2.16}, "band_edges_from_the_vacuum_eV": {"r²SCAN+rVV10": {"highest_filled": -5.12, "lowest_empty": -3.35}, "HSE06-D3(BJ)": {"highest_filled": -5.29, "lowest_empty": -3.13}}, "dipole_e_Å": 0.2}, {"state": "the path's start", "is": "a minimum", "energy_eV": 0.0, "lengths_Å": {"H159–H160": 3.99, "Ge11–H159": 1.54, "Si15–H160": 1.49}}, {"state": "the saddle", "is": "a saddle", "energy_eV": 1.99, "lengths_Å": {"H159–H160": 0.82, "Ge11–H159": 2.23, "Si15–H160": 2.14}, "angles_deg": {"Ge11–H159–H160": 133, "Si15–H160–H159": 133}, "imaginary_wavenumber_per_cm": 59, "stiff_vibrations_per_cm": [2041, 2053, 2966], "bonded_neighbours_Å": {"Ge11": "Ge27 2.45, Ge23 2.52, Ge12 2.54", "Si15": "Ge27 2.37, Ge31 2.42, Ge16 2.45", "H159": "H160 0.82", "H160": "H159 0.82"}, "loewdin_charges_e": {"Ge11": -0.04, "Si15": 0.14, "H159": 0.03, "H160": 0.0, "mean of all atoms": 0.03}, "gap_eV": {"r²SCAN+rVV10": 1.07, "HSE06-D3(BJ)": 1.34}, "dipole_e_Å": 0.13}, {"state": "intermediate 1", "is": "a minimum", "energy_eV": 1.92, "lengths_Å": {"H159–H160": 0.75, "Ge11–H159": 3.02, "Si15–H160": 3.13}}, {"state": "the path's end", "is": "a minimum", "energy_eV": 1.93, "lengths_Å": {"H159–H160": 0.75, "Ge11–H159": 2.97, "Si15–H160": 3.09}, "stiff_vibrations_per_cm": [2045, 2050, 4314], "bonded_neighbours_Å": {"Ge11": "Ge23 2.46, Ge27 2.46, Ge12 2.52", "Si15": "Ge27 2.39, Ge31 2.39, Ge16 2.45", "H159": "H160 0.75", "H160": "H159 0.75"}, "loewdin_charges_e": {"Ge11": 0.01, "Si15": 0.09, "H159": 0.03, "H160": 0.03, "mean of all atoms": 0.03}, "moments_muB": {"cell": 0.0, "Si15": -0.54, "Ge11": 0.47}, "gap_eV": {"r²SCAN+rVV10": 0.93, "HSE06-D3(BJ)": 1.25}, "dipole_e_Å": 0.15}, {"state": "the surface after the step", "is": "a minimum", "stiff_vibrations_per_cm": [2046, 2052], "bonded_neighbours_Å": {"Ge11": "Ge23 2.46, Ge27 2.47, Ge12 2.52", "Si15": "Ge27 2.39, Ge31 2.40, Ge16 2.45"}, "loewdin_charges_e": {"Ge11": 0.02, "Si15": 0.09, "mean of all atoms": 0.03}, "moments_muB": {"cell": 0.0, "Si15": -0.58, "Ge11": 0.51}, "gap_eV": {"r²SCAN+rVV10": 0.91, "HSE06-D3(BJ)": 1.22}, "band_edges_from_the_vacuum_eV": {"r²SCAN+rVV10": {"highest_filled": -5.04, "lowest_empty": -4.13}, "HSE06-D3(BJ)": {"highest_filled": -5.18, "lowest_empty": -3.96}}, "dipole_e_Å": 0.15}, {"state": "the leaving gas", "is": "a molecule of H₂", "lengths_Å": {"H159–H160": 0.74}, "stiff_vibrations_per_cm": [4429], "bonded_neighbours_Å": {"H159": "H160 0.74", "H160": "H159 0.74"}, "loewdin_charges_e": {"H159": 0.04, "H160": 0.04, "mean of all atoms": 0.04}, "homo_lumo_gap_eV": {"r²SCAN+rVV10": 10.91, "HSE06-D3(BJ)": 11.49}}]}, "structures": {"about": "Positions in Å of the reacting groups and the atoms that hold them, with the vacuum along +z. The slab is periodic in its plane, so two bonded atoms may be printed a cell apart. The minima and saddles are r²SCAN+rVV10's.", "the path's start": "Ge11 8.75 8.02 15.33; Ge12 11.25 8.01 15.33; Si15 8.76 12.00 15.29; Ge16 11.21 12.00 15.32; Ge23 8.12 6.01 14.07; Ge27 8.13 10.03 14.07; Ge31 8.13 13.98 14.07; H159 8.22 8.01 16.77; H160 8.23 12.00 16.69", "the saddle": "Ge11 8.68 8.12 15.50; Ge12 11.21 8.02 15.34; Si15 8.78 11.90 15.15; Ge16 11.23 11.97 15.29; Ge23 8.12 6.07 14.15; Ge27 8.13 9.95 13.96; Ge31 8.10 13.97 14.12; H159 8.49 9.81 16.94; H160 8.52 10.63 16.85", "the path's end": "Ge11 8.73 8.01 15.37; Ge12 11.25 8.00 15.33; Si15 8.76 12.01 15.26; Ge16 11.21 12.00 15.32; Ge23 8.11 6.01 14.07; Ge27 8.10 10.03 14.10; Ge31 8.12 13.99 14.07; H159 8.73 9.66 17.83; H160 8.78 10.41 17.90"}, "run_times": ["relaxations with the learned potential PET-MAD and D3(BJ) (160 atoms): 34 s on 8 vCPUs (AMD EPYC).", "search for the step's paths with the learned potential PET-MAD and D3(BJ) (160 atoms): 559 s on 16 vCPUs (Intel Xeon).", "r²SCAN+rVV10 relaxation in our DFT code, with the learned potential PET-MAD choosing the steps, 4 runs (158 to 160 atoms): 215 to 676 s each on 16 vCPUs (AMD EPYC, Intel Xeon).", "r²SCAN+rVV10 single point in our DFT code, with a search for lower electronic states, 9 runs (158 to 160 atoms): 377 to 2,359 s each on 16 vCPUs (AMD EPYC, Intel Xeon, Intel Xeon 6975P-C).", "r²SCAN+rVV10 search for saddles and their ends in our DFT code, with the learned potential PET-MAD choosing the steps (160 atoms): 10,007 s on 16 vCPUs (Intel Xeon).", "r²SCAN+rVV10 relaxation of a molecule in our DFT code, with the learned potential PET-MAD choosing the steps (2 atoms): 21 s on 8 vCPUs (Intel Xeon).", "r²SCAN+rVV10 single point of a molecule in our DFT code, with a search for lower electronic states (2 atoms): 30 s on 8 vCPUs (Intel Xeon).", "rev-vdW-DF2 single point of a molecule in our DFT code, with a search for lower electronic states (2 atoms): 11 s on 8 vCPUs (AMD EPYC 9755).", "RPBE single point of a molecule in our DFT code, with a search for lower electronic states (2 atoms): 5 s on 8 vCPUs (AMD EPYC 9755).", "HSE06-D3(BJ) single point of a molecule in our DFT code, with a search for lower electronic states (2 atoms): 10 s on 8 vCPUs (AMD EPYC 9755).", "rev-vdW-DF2 single point in our DFT code, with a search for lower electronic states (160 atoms): 257 s on 16 vCPUs (Intel Xeon 6975P-C).", "RPBE single point in our DFT code, with a search for lower electronic states (160 atoms): 146 s on 16 vCPUs (AMD EPYC).", "HSE06-D3(BJ) single point in our DFT code, with a search for lower electronic states (160 atoms): 36 s on one H100.", "rev-vdW-DF2 single points on 3 structures in our DFT code, with a search for lower electronic states (160 atoms): 965 s on 16 vCPUs (AMD EPYC).", "RPBE single points on 3 structures in our DFT code, with a search for lower electronic states (160 atoms): 1,170 s on 16 vCPUs (AMD EPYC).", "HSE06-D3(BJ) single points on 3 structures in our DFT code, with a search for lower electronic states (160 atoms): 115 s on one H100.", "r²SCAN+rVV10 force constants by finite differences in our DFT code, 4 runs (158 to 160 atoms): 2,897 to 6,222 s each on 16 vCPUs (AMD EPYC, Intel Xeon).", "r²SCAN+rVV10 force constants by finite differences in our DFT code (2 atoms): 26 s on 8 vCPUs (AMD EPYC 9755).", "single points of a molecule or a capped cluster in HSE06-D3(BJ), ωB97M-V, r²SCAN+rVV10, in a triple-zeta basis, in our DFT code, 3 runs (2 to 25 atoms): 3 to 62 s each on 8 vCPUs (AMD EPYC)."]}